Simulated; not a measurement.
{"formula": "LiInI4", "space_group": "P2_1/c", "property": "spin–orbit splittings at the band edges", "method": {"name": "r²SCAN with spin–orbit coupling", "program": "dft", "known_error": "In our tests on 11 semiconductors with no atom heavier than tellurium, r²SCAN's split-off energies were typically 5% under the measured ones (in Carrier and Wei, arXiv:cond-mat/0403409), while its gaps are usually too narrow, and its spin splittings have had only one test against measurement (Sakano et al., arXiv:1205.3005)."}, "notes": ["The bands, and so the gap, were made self-consistent with spin–orbit coupling, with no atom moved.", "The crystal has an inversion, which with time reversal keeps every level twofold, so no band's spins are split.", "The remaining notes are on the crystal's structure and ground state.", "The gap of a halide in r²SCAN+rVV10 is typically 25 to 35% too narrow, by our tests.", "With spin–orbit coupling a gap in r²SCAN+rVV10 is usually too narrow, so it needn't be nearer the real one than the gap without."], "caution": "Some of these results are doubtful; see the notes after them.", "structure": {"cell": {"a": 8.254, "b": 7.372, "c": 14.922, "beta": 92.67}, "sites": [["Li", "4e", 0.141, 0.0133, 0.3759], ["In", "4e", 0.3055, 0.1728, 0.6003], ["I", "4e", 0.0557, 0.1708, 0.1898], ["I", "4e", 0.1797, 0.6675, 0.0612], ["I", "4e", 0.3191, 0.169, 0.9359], ["I", "4e", 0.4134, 0.68, 0.7985]], "relaxed_in": "r²SCAN+rVV10", "starting_structure": "a measured one from the Crystallography Open Database"}, "values": {"r²SCAN_gap_without_the_coupling_eV": 2.66, "r²SCAN_gap_with_the_coupling_eV": 2.38, "valence_top_at": "Γ", "conduction_bottom_at": "Γ", "valence_spin_splitting_meV": 0, "valence_spin_splitting_coefficient_α_eV_Å": 0, "conduction_spin_splitting_meV": 0, "conduction_spin_splitting_coefficient_α_eV_Å": 0}, "ground_state": {"method": "r²SCAN+rVV10", "program": "dft", "energy_above_hull_meV_per_atom": 0, "magnetic_order": "none"}, "notes_on_the_results": {"notes": ["Without the coupling, the valence edge at Γ has three levels within 115 meV. With it, the second pair of levels there lies 90 meV lower than the first, and the third 240 meV lower. The closest fit to one threefold level has a split-off energy of 177 meV. That doesn't count as a value, since without the coupling another level lies only 38 meV beyond them, and may be among those pairs.", "Without the coupling, the conduction edge isn't a threefold level that lies clear of the other bands, so it gets no split-off energy.", "The remaining notes are on the crystal's structure and ground state.", "Its volume ends 6% smaller than in the measured structure from which it began, which is beyond the usual error.", "The ground state's band edges weren't searched for again with spin–orbit coupling, so its gap with that may be too wide."]}, "run_times": {"this_property": ["r²SCAN single point (24 atoms, 12 k-points): 33 s on 4 vCPUs (Intel Xeon).", "r²SCAN single point (24 atoms, 48 k-points): 22 s on 16 vCPUs (AMD EPYC).", "r²SCAN single point with band energies, 2 runs (24 atoms, 12 k-points): 18 s (bands at 13 k-points) and 30 s (bands at 43 k-points) on 16 vCPUs (AMD EPYC).", "r²SCAN+SOC single point with band energies (24 atoms, 12 k-points, with a search for the band edges over many further k-points): 40 s on 16 vCPUs (AMD EPYC).", "Together these used 32 vCPU-minutes."]}}